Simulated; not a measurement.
{"formula": "LaI2F", "space_group": "P6_3/mmc", "property": "spin–orbit splittings at the band edges", "method": {"name": "r²SCAN with spin–orbit coupling", "program": "dft", "known_error": "In our tests on 11 semiconductors with no atom heavier than tellurium, r²SCAN's split-off energies were typically 5% under the measured ones (in Carrier and Wei, arXiv:cond-mat/0403409), while its gaps are usually too narrow, and its spin splittings have had only one test against measurement (Sakano et al., arXiv:1205.3005)."}, "notes": ["The bands, and so the gap, were made self-consistent with spin–orbit coupling, with no atom moved.", "The crystal has an inversion, which with time reversal keeps every level twofold, so no band's spins are split.", "The remaining notes are on the crystal's structure and ground state.", "The gap of a halide in r²SCAN+rVV10 is typically 25 to 35% too narrow, by our tests.", "With spin–orbit coupling a gap in r²SCAN+rVV10 is usually too narrow, so it needn't be nearer the real one than the gap without."], "values": {"r²SCAN_gap_without_the_coupling_eV": 3.01, "r²SCAN_gap_with_the_coupling_eV": 2.68, "valence_top_at": "Γ", "conduction_bottom_at": "Γ", "valence_spin_splitting_meV": 0, "valence_spin_splitting_coefficient_α_eV_Å": 0, "conduction_spin_splitting_meV": 0, "conduction_spin_splitting_coefficient_α_eV_Å": 0}, "structure": {"cell": {"a": 4.28, "c": 15.706}, "sites": [["La", "2b", 0, 0, 0.25], ["I", "4f", "1/3", "2/3", 0.6083], ["F", "2c", "1/3", "2/3", 0.25]], "relaxed_in": "r²SCAN+rVV10", "starting_structure": "a calculated one, made by putting other elements into a structure from the Materials Project or the Crystallography Open Database and relaxing it with the learned potential PET-OMat"}, "ground_state": {"method": "r²SCAN+rVV10", "program": "dft", "energy_above_hull_meV_per_atom": 0, "magnetic_order": "none"}, "notes_on_the_results": {"notes": ["Without the coupling, neither edge is a threefold level that lies clear of the other bands, so no split-off energy is given."]}, "run_times": {"this_property": ["r²SCAN single point, 2 runs (8 atoms): 6 s (54 k-points) and 10 s (243 k-points) on 4 vCPUs (Intel Xeon).", "r²SCAN single point with band energies, 2 runs (8 atoms, 54 k-points): 9 s (bands at 3 k-points) and 17 s (bands at 46 k-points) on 4 vCPUs (Intel Xeon).", "r²SCAN+SOC single point with band energies (8 atoms, 54 k-points, with a search for the band edges over many further k-points): 11 s on 16 vCPUs (Intel Xeon).", "Together these used 5.7 vCPU-minutes."]}}